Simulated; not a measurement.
{"material": "amorphous SiO₂/largely crystalline HfO₂ with an oxide layer of 50% Pm and 50% Sm, at 10.9×10¹⁴ cations/cm²", "family": "thinner and thicker dipole layers between amorphous silica and largely crystalline hafnia", "design": {"dopant": "Pm", "codopant": "Sm", "share": 50, "cations": 12}, "added_cations_1e14_per_cm2": {"Pm": 5.44, "Sm": 5.44}, "method": "Learned potentials made this structure. NEP89 quenched the two films, and PET-MAD relaxed them, and then, with every mass set to 25 u, melted the middle of the stack at 5000 K, held it at 3200 K for 4.5 ps, cooled it to 1400 K in 9 ps and then to 100 K, and relaxed it. r²SCAN in our DFT code at 500 eV (PAW, Γ point, dipole correction) then relaxed it for up to 12 steps, towards 0.12 eV/Å. Atoms tagged 0 stayed where the potentials put them, and those tagged 2 moved as one body. The undoped stacks' and crystalline oxides' values were calculated beforehand in our DFT code, with the same PAW files. A threshold shift is the vacuum step of a blank, which is the same stack with a layer of HfO₂, less this stack's. The learned potential is poor for open 4f shells, so it melted La in place of Pm, and only the DFT relaxation tells the two apart. There Pm is trivalent, with its 4f electrons held in the core, so their levels are left out of the gap. The learned potential is poor for open 4f shells, so it melted Y in place of Sm, and only the DFT relaxation tells the two apart. There Sm is trivalent, with its 4f electrons held in the core, so their levels are left out of the gap. The blank's layer has as many cations as this one. What HSE06 adds to the blank is taken from a blank with eight. No cell was tested for whether bonds still join the silica to the hafnia.", "check_against_measurements": "At this dose the method failed its check. With La, Al and Y, mean shifts from the blank were 0.37 V off, where predicting no shift gives 0.29, though the three came out in the measured order. From the stack with no layer, which wasn't the check's zero, they were 0.20 V off. The measured values were interpolated or scaled from other doses, and the other elements and quantities are unchecked at this one. No measured shift was compared for Pm. No measured shift was compared for Sm.", "limits": "There is no silicon channel, gate metal or fixed charge, and the layer was put at the interface by hand. The potentials have no explicit long-range electrostatics. PET-MAD's energies favour large dipoles more than r²SCAN's do, so it probably exaggerates differences between layers. The slab's free faces can set its gap. The melt's height is fixed by an assumed volume for each oxide, which the added thickness mostly repeats.", "note": "This is one small glass. Its step scatters from glass to glass by 0.6 to 1.2 V, depending on the layer, so only the mean of many is a prediction. A state's shares are as our DFT code divides it among the atoms, and another division would give other shares.", "caution": "Some of these results are doubtful; see the notes after them.", "zero_of_the_shifts": "The blank only adds HfO₂ to HfO₂, which should shift nothing, yet its vacuum step lies 0.41 ± 0.05 V from that of the stack with no layer, for an unknown cause. So the zero of these shifts is unsure by about that much, and those from the blank were mostly more negative than the measured ones.", "threshold_shift_of_all_cells_V": {"mean": -0.766, "standard_error": 0.071, "cells": 128, "mean_from_the_stack_with_no_layer": -0.356}, "r2SCAN": {"vacuum_step_hafnia_less_silica_eV": -0.711, "slab_gap_eV": 4.311, "highest_filled_state_shares": {"O": 0.95, "Si": 0.02, "Hf": 0.01, "Sm": 0.01, "Pm": 0.02}, "lowest_empty_state_shares": {"O": 0.63, "Si": 0.06, "Hf": 0.02, "Sm": 0.15, "Pm": 0.14}, "threshold_shift_V": -1.233, "largest_force_left_eV_per_angstrom": 0.082, "dopants": {"Pm": {"effective_coordination_number": 5.33, "oxygen_bond_angstrom": 2.369, "share_of_its_oxygens_on_Si": 0.38, "share_of_its_oxygens_on_Hf": 0.48}, "Sm": {"effective_coordination_number": 5.28, "oxygen_bond_angstrom": 2.315, "share_of_its_oxygens_on_Si": 0.63, "share_of_its_oxygens_on_Hf": 0.22}}, "Si_O_Si_bridges": 39, "oxygens_on_one_Si": 18, "O_O_bonds": 0}, "structure_from_the_learned_potentials": {"cell_angstrom": [10.5, 10.5, 31.0], "elements": "O O O O O Si Si O O O O O O O Si O O Si O O O Si Si Si Si O O Si O O O Si O Si O O O O O O O Si O O O Si O Si O O Si Si O O Si O Si O O Si Si O O O Si O Si O O Si O Si Hf Hf Hf Hf Hf O O O O Hf O O Hf O Hf Hf Hf O O O O Hf O Hf O O O O O O O O O O O O O O O Hf Hf O Hf O Hf O O O Hf O Hf O O O O Hf O Hf O Hf Hf Hf O O O O O O O O O Hf O O O O O Sm O O O O Sm Sm O O Pm O O Pm Sm O O Pm Pm O O Sm Pm Sm Pm O", "tags": "111011110011111000011110100010110000011011011000010000010010110001100001212121212122212122111222111222212211211212212212111122111111212212212211111111111111111111111111111111", "positions_angstrom": [[8.589, 8.9, 15.439], [4.889, 7.1, 11.384], [2.06, 4.458, 10.225], [6.349, 4.383, 5.876], [6.882, 9.011, 9.344], [4.805, 7.507, 14.937], [1.938, 3.47, 11.598], [3.802, 8.515, 15.821], [3.03, 7.819, 6.229], [0.044, 4.913, 8.607], [10.328, 0.248, 10.116], [9.506, 5.654, 11.443], [7.717, 10.295, 11.528], [6.479, 5.056, 11.752], [2.617, 8.384, 16.973], [4.617, 9.996, 6.397], [5.6, 1.878, 5.883], [1.66, 4.864, 8.663], [2.139, 3.711, 7.631], [5.772, 6.877, 16.074], [7.469, 7.634, 11.585], [6.686, 3.431, 11.745], [2.448, 8.853, 9.582], [7.954, 4.515, 6.141], [6.326, 6.535, 11.06], [3.749, 8.804, 8.578], [10.024, 2.492, 7.562], [2.183, 3.877, 6.01], [6.43, 2.873, 10.223], [4.959, 3.397, 7.956], [1.949, 7.732, 10.699], [9.489, 4.093, 11.434], [3.728, 3.622, 5.58], [8.817, 10.15, 6.277], [9.662, 0.844, 5.545], [1.021, 2.878, 5.415], [1.15, 9.013, 8.575], [5.631, 8.561, 14.066], [6.539, 6.429, 9.441], [2.187, 6.271, 8.068], [2.117, 1.865, 11.611], [9.421, 10.014, 14.584], [5.723, 0.973, 8.355], [9.33, 8.5, 10.076], [2.709, 10.181, 10.435], [6.803, 7.678, 8.428], [1.872, 5.429, 5.601], [10.202, 9.527, 9.059], [5.679, 7.827, 7.258], [8.438, 0.737, 13.99], [5.149, 3.364, 6.328], [10.038, 2.383, 5.934], [9.385, 9.998, 7.778], [8.171, 4.303, 7.756], [5.798, 0.552, 6.773], [5.861, 2.703, 12.898], [9.48, 3.697, 8.504], [8.848, 3.365, 5.394], [0.35, 3.455, 12.094], [4.233, 8.568, 7.063], [7.808, 8.95, 10.667], [9.303, 3.243, 10.028], [7.244, 10.468, 6.393], [8.555, 5.945, 5.624], [9.135, 7.288, 6.343], [4.032, 1.966, 10.045], [5.314, 2.326, 9.149], [8.223, 7.359, 7.702], [0.26, 7.228, 6.521], [1.817, 6.752, 6.556], [8.934, 8.699, 5.542], [3.406, 0.931, 11.151], [0.979, 1.395, 25.169], [5.156, 4.912, 21.459], [3.574, 3.146, 24.084], [10.457, 8.251, 21.474], [8.822, 6.646, 24.061], [3.906, 1.485, 19.802], [2.457, 4.894, 23.789], [6.776, 8.521, 19.925], [7.702, 4.896, 23.777], [2.513, 3.094, 20.176], [4.944, 3.15, 25.558], [7.386, 10.14, 25.594], [6.238, 1.394, 25.181], [9.35, 10.142, 21.785], [3.574, 6.647, 24.082], [7.786, 3.163, 20.205], [8.82, 10.145, 24.06], [2.131, 3.143, 25.606], [9.175, 4.902, 19.912], [3.802, 3.104, 21.937], [6.596, 4.924, 19.86], [6.239, 4.895, 25.178], [10.189, 3.145, 25.536], [0.983, 4.893, 25.171], [1.503, 0.959, 20.572], [8.095, 10.141, 18.051], [8.163, 3.465, 18.109], [4.984, 1.402, 23.599], [4.984, 8.396, 23.598], [7.388, 6.646, 25.592], [2.129, 6.646, 25.598], [3.833, 10.171, 21.857], [7.703, 8.395, 23.774], [10.231, 1.399, 23.58], [6.326, 3.171, 21.669], [9.046, 3.202, 21.92], [10.232, 8.399, 23.581], [6.358, 6.665, 21.617], [1.221, 8.104, 16.183], [6.24, 8.393, 25.176], [7.799, 6.713, 20.148], [7.387, 3.147, 25.594], [0.983, 8.396, 25.169], [3.88, 6.619, 21.908], [3.572, 10.149, 24.081], [4.943, 10.149, 25.553], [6.427, 10.245, 21.673], [2.128, 10.146, 25.602], [2.886, 10.125, 19.912], [9.06, 6.65, 21.896], [5.216, 1.435, 21.424], [6.664, 1.444, 19.827], [10.19, 6.647, 25.536], [4.943, 6.647, 25.558], [1.099, 3.225, 21.653], [5.321, 8.459, 21.466], [1.101, 6.597, 21.67], [10.263, 4.09, 18.17], [10.237, 3.042, 16.409], [0.002, 4.945, 21.463], [8.82, 3.146, 24.061], [10.393, 1.534, 21.51], [2.456, 1.398, 23.786], [10.231, 4.894, 23.583], [9.199, 1.573, 19.927], [2.458, 8.399, 23.788], [4.982, 4.9, 23.598], [1.462, 8.729, 20.259], [10.187, 10.151, 25.535], [7.702, 1.395, 23.783], [9.315, 8.221, 19.828], [7.887, 10.287, 20.084], [4.005, 6.24, 14.246], [4.35, 0.475, 12.334], [10.431, 0.292, 15.588], [10.475, 5.744, 17.149], [6.216, 0.49, 15.66], [9.588, 0.962, 11.928], [8.291, 3.237, 12.197], [4.132, 8.485, 19.854], [1.203, 4.851, 19.709], [10.096, 9.502, 13.146], [4.607, 3.869, 14.349], [10.43, 7.547, 12.0], [3.001, 4.191, 12.56], [1.425, 2.73, 18.423], [6.22, 5.106, 17.52], [2.604, 9.813, 17.805], [2.821, 3.559, 15.497], [7.988, 1.954, 16.266], [2.646, 6.663, 20.006], [1.244, 6.575, 13.346], [6.212, 3.622, 15.806], [9.708, 8.086, 17.436], [6.41, 9.116, 16.888], [3.872, 4.68, 19.868], [7.744, 6.806, 18.062], [6.157, 0.1, 13.46], [1.627, 5.715, 15.499], [3.076, 6.374, 12.11], [1.606, 1.693, 16.424], [2.866, 6.985, 17.761]]}, "structure_after_r2SCAN": {"cell_angstrom": [10.5, 10.5, 31.0], "elements": "O O O O O Si Si O O O O O O O Si O O Si O O O Si Si Si Si O O Si O O O Si O Si O O O O O O O Si O O O Si O Si O O Si Si O O Si O Si O O Si Si O O O Si O Si O O Si O Si Hf Hf Hf Hf Hf O O O O Hf O O Hf O Hf Hf Hf O O O O Hf O Hf O O O O O O O O O O O O O O O Hf Hf O Hf O Hf O O O Hf O Hf O O O O Hf O Hf O Hf Hf Hf O O O O O O O O O Hf O O O O O Sm O O O O Sm Sm O O Pm O O Pm Sm O O Pm Pm O O Sm Pm Sm Pm O", "tags": "111011110011111000011110100010110000011011011000010000010010110001100001212121212122212122111222111222212211211212212212111122111111212212212211111111111111111111111111111111", "positions_angstrom": [[8.698, 9.082, 15.233], [4.926, 7.373, 11.269], [2.084, 4.508, 10.21], [6.349, 4.383, 5.876], [6.878, 9.023, 9.326], [4.939, 7.747, 14.775], [1.926, 3.524, 11.578], [3.949, 8.933, 15.396], [3.03, 7.819, 6.229], [0.044, 4.913, 8.607], [10.394, 0.276, 10.038], [9.512, 5.791, 11.309], [7.789, 10.364, 11.469], [6.282, 5.155, 11.754], [2.691, 8.882, 16.451], [4.617, 9.996, 6.397], [5.6, 1.878, 5.883], [1.66, 4.864, 8.663], [2.139, 3.711, 7.631], [5.688, 7.12, 16.07], [7.505, 7.684, 11.564], [6.672, 3.548, 11.665], [2.449, 8.917, 9.567], [7.954, 4.515, 6.141], [6.31, 6.655, 11.043], [3.749, 8.804, 8.578], [10.024, 2.492, 7.562], [2.183, 3.877, 6.01], [6.482, 2.974, 10.139], [4.959, 3.397, 7.956], [1.934, 7.828, 10.685], [9.5, 4.244, 11.391], [3.728, 3.622, 5.58], [8.817, 10.15, 6.277], [9.662, 0.844, 5.545], [1.021, 2.878, 5.415], [1.15, 9.013, 8.575], [5.983, 8.606, 13.938], [6.55, 6.431, 9.439], [2.187, 6.271, 8.068], [1.983, 1.911, 11.492], [9.537, 10.282, 14.504], [5.723, 0.973, 8.355], [9.323, 8.527, 10.044], [2.743, 10.264, 10.363], [6.803, 7.678, 8.428], [1.872, 5.429, 5.601], [10.202, 9.527, 9.059], [5.679, 7.827, 7.258], [8.56, 1.001, 13.932], [5.149, 3.364, 6.328], [10.038, 2.383, 5.934], [9.385, 9.998, 7.778], [8.171, 4.303, 7.756], [5.798, 0.552, 6.773], [5.884, 2.723, 12.765], [9.48, 3.697, 8.504], [8.848, 3.365, 5.394], [0.351, 3.613, 12.092], [4.233, 8.568, 7.063], [7.823, 9.004, 10.642], [9.367, 3.251, 10.042], [7.244, 10.468, 6.393], [8.555, 5.945, 5.624], [9.135, 7.288, 6.343], [4.082, 2.025, 10.106], [5.33, 2.342, 9.15], [8.223, 7.359, 7.702], [0.26, 7.228, 6.521], [1.817, 6.752, 6.556], [8.934, 8.699, 5.542], [3.35, 1.004, 11.163], [1.211, 1.877, 24.709], [5.379, 5.388, 20.998], [3.806, 3.627, 23.624], [10.682, 8.73, 21.034], [9.054, 7.127, 23.601], [4.134, 1.948, 19.335], [2.689, 5.375, 23.329], [6.98, 8.985, 19.406], [7.934, 5.378, 23.316], [2.731, 3.545, 19.762], [5.177, 3.631, 25.098], [7.619, 10.621, 25.134], [6.471, 1.875, 24.72], [9.573, 10.612, 21.338], [3.807, 7.128, 23.621], [7.998, 3.623, 19.822], [9.052, 10.626, 23.6], [2.363, 3.624, 25.145], [9.369, 5.369, 19.482], [4.024, 3.554, 21.49], [6.805, 5.387, 19.394], [6.471, 5.376, 24.718], [10.421, 3.626, 25.076], [1.215, 5.374, 24.711], [1.767, 1.423, 20.212], [8.309, 10.604, 17.655], [8.391, 3.842, 17.747], [5.216, 1.883, 23.139], [5.216, 8.877, 23.137], [7.62, 7.127, 25.132], [2.362, 7.127, 25.138], [4.066, 10.63, 21.378], [7.935, 8.876, 23.313], [10.463, 1.88, 23.119], [6.534, 3.649, 21.242], [9.273, 3.677, 21.477], [10.464, 8.881, 23.121], [6.595, 7.146, 21.136], [1.331, 8.546, 15.639], [6.473, 8.874, 24.716], [8.041, 7.186, 19.7], [7.619, 3.628, 25.134], [1.215, 8.878, 24.709], [4.136, 7.128, 21.448], [3.804, 10.63, 23.62], [5.175, 10.63, 25.092], [6.656, 10.686, 21.22], [2.36, 10.627, 25.142], [3.103, 10.608, 19.429], [9.278, 7.134, 21.438], [5.425, 1.893, 20.969], [6.888, 1.909, 19.412], [10.422, 7.128, 25.075], [5.175, 7.128, 25.097], [1.318, 3.696, 21.241], [5.526, 8.928, 20.984], [1.307, 7.07, 21.226], [10.44, 4.445, 17.78], [10.352, 3.341, 16.073], [0.222, 5.412, 21.017], [9.052, 3.628, 23.601], [10.632, 2.004, 21.068], [2.688, 1.879, 23.326], [10.464, 5.375, 23.123], [9.425, 2.036, 19.494], [2.69, 8.88, 23.328], [5.214, 5.381, 23.138], [1.68, 9.238, 19.839], [10.419, 10.632, 25.074], [7.935, 1.876, 23.323], [9.551, 8.685, 19.38], [8.116, 10.754, 19.665], [4.124, 6.475, 14.104], [4.162, 0.59, 12.444], [10.452, 0.498, 15.627], [10.632, 6.138, 16.81], [6.347, 0.664, 15.577], [9.714, 1.192, 11.825], [8.26, 3.479, 12.148], [4.372, 9.003, 19.322], [1.41, 5.261, 19.275], [10.27, 9.799, 13.105], [4.764, 4.066, 14.272], [10.452, 7.711, 12.086], [3.054, 4.147, 12.502], [1.566, 3.089, 18.083], [6.756, 5.432, 17.111], [2.653, 10.294, 17.314], [2.912, 3.888, 15.428], [8.133, 2.084, 16.157], [2.85, 7.123, 19.525], [1.335, 6.599, 13.289], [6.501, 3.814, 15.603], [9.994, 8.517, 17.064], [6.674, 9.265, 16.717], [4.09, 5.117, 19.445], [8.048, 7.289, 17.594], [6.204, 0.279, 13.388], [1.903, 6.072, 15.414], [3.141, 6.381, 11.952], [1.655, 2.05, 16.151], [2.866, 7.472, 17.259]]}, "notes_on_the_results": {"known_limit": "Where our DFT code holds a lanthanide's 4f shell in the core, it uses pslibrary's PAW files with an added f projector. That projector was set by agreement with VASP, so a repeat in VASP isn't wholly independent. "}, "run_times": ["melt and quench of 2 cells with the learned potential PET-MAD, 64 runs (174 atoms): 3,325 to 5,804 s each on 4 vCPUs (AMD EPYC, Intel Xeon).", "r²SCAN relaxation in our DFT code, 128 runs (174 atoms): 193 to 1,130 s each on 16 vCPUs (AMD EPYC, Intel Xeon).", "HSE06 single point in our DFT code, 4 runs (174 atoms): 570 to 1,102 s each on 16 vCPUs (AMD EPYC, Intel Xeon)."]}